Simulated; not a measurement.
{"title": "XeF₂ breaking its Xe–F bond, on bare zinc-blende ZnS(110)", "sort": "an etchant's dissociation", "process": "chemical etching, by neutral molecules or atoms in a vacuum, with no ions, light or solvent", "equation": "the surface + XeF₂(g) → F (on 1 Zn) + XeF (on 1 S)", "notation": "A star marks an atom that is bound to the rest of the solid, a dot a dangling bond, and (g) one molecule or atom in the gas.", "surface": "bare zinc-blende ZnS(110).", "molecules": ["XeF₂, xenon difluoride"], "series": [{"series": "A molecule breaks one of its bonds on a bare surface (the surface: bare zinc-blende ZnS(110))", "what_changes": "the etchant", "here": "XeF₂"}, {"series": "A molecule breaks one of its bonds on a bare surface (the etchant: XeF₂)", "what_changes": "the surface and its site", "here": "bare zinc-blende ZnS(110)"}], "method": {"slab": "The slab was cut from the bulk crystal, with 5 atomic layers and a bare, relaxed back. The lowest 2 are held. For this record DFT relaxed all but the 24 held atoms of the slab's 60 (Zn₃₀S₃₀), in a periodic cell of 11.39 by 10.74 Å at 90° (1.22 nm²) that is 27.5 Å high.", "dft": "Plane-wave PAW DFT, with a cutoff of 570 eV (around which the plane waves fade out), a 2×2 mesh of k-points shifted from Γ by 0.5 and 0.5 of a step, Gaussian smearing of 0.01 eV and a dipole correction. Each gas is one molecule in a box, at the same cutoff. Structures were converged on r²SCAN+rVV10's own forces, to 0.03 eV/Å unless a doubt says otherwise, by our optimiser, in which a learned potential only chooses the next point. Each energy is then a single point with a search for lower electronic states, magnetic ones included. The values in HSE06-D3(BJ), rev-vdW-DF2 and RPBE are such single points on r²SCAN+rVV10's structures, and not those methods' own minima or saddles. RPBE has no dispersion term, so can put a state that dispersion binds, as it does a large adsorbed molecule, far too high.", "search": "Paths were searched with the potential PET-MAD (PET-MAD-S 1.6, learned from r²SCAN without spin), with D3(BJ) added. From 1 choice of reacting atoms it relaxed 112 poses with the bonds half made, tried to climb from 16 of them to saddles, and drove the bonds from 10 other starts, and found 18 paths, repeats included. 6 of the lowest paths were then tried in DFT. The record gives one that runs downhill from the gas if there is one, and otherwise the lowest, preferring those without side reactions. Each saddle has a negative curvature in DFT, and was followed down on both sides. A lower path, or another reaction altogether, may exist. Any barrier between the gas and the path's start wasn't searched for in DFT. Beside those counts, a second search from 40 new starts, with another learned potential, offered DFT two further paths. The path that is given came from it. The lowest product was sought from poses of the whole gas, and then by 433 relaxations in another learned potential, with the fragments set down at random sites or as in like cases' products. DFT relaxed 5 of the forms that those searches gave. The times that are listed leave out those searches' runs on the potentials.", "zero_point_terms": "They are harmonic, from the vibrations of 7 atoms at and around the reacting bonds, with all the others held.", "warnings": "The optimiser's points go through the program's interface for dynamics, which can warn of a trajectory's energy whenever the search jumps to an unrelated structure. A real change of electronic state at a given structure shows against its single point, and is then listed as a doubt."}, "known_errors": ["This sort of step hasn't been checked against measurements. Where 17 saddles from the same search were set against experiments, mostly for small molecules on silicon and metals, r²SCAN+rVV10's energy from the gas was off by 0.38 eV on average (70% of their mean size), and too low in 16.", "In a random 44 steps with a whole barrier, a harder search from another seed moved that by a mean 0.04 eV (3%), and lowered no highest saddle by over 0.05 eV, but in two it found only a barrier 0.3 or 0.5 eV (5 or 48%) higher. Of eight with a partial or stray path, it lowered one by 1.05 eV (75% of those barriers' mean). Of 11 with no barrier, it gave a saddle in one. ", "Energies are electronic ones, extrapolated to no smearing, with no zero-point, thermal or entropy terms and no spin–orbit coupling. They hold for this slab and coverage, and the slab's size wasn't varied for this case.", "The usual search tries only some starts, at nearby pairs of sites, so for a dissociation it can miss a much easier route, such as an attack from another side or by a farther atom."], "reacting_bonds": {"mechanism_searched": "One Xe–F bond parts. The halves were drawn towards open atoms of the surface, but are free to end anywhere, or to part further.", "site_and_mechanism": "with only F drawn to Zn", "bonds_to_break": ["F62–Xe61"], "pairs_that_the_search_drew_together": ["Zn49–F62"]}, "outcome": "One saddle was found on the path. The lowest product found with no other bond of the gas parted is F (on 1 Zn) + XeF (on 1 S and 1 Zn).", "values": [{"quantity": "barrier", "definition": "The energy of the saddle less that of the path's start.", "eV": {"r²SCAN+rVV10": 0.47, "HSE06-D3(BJ)": 0.63, "rev-vdW-DF2": 0.36, "RPBE": 0.53}, "agreement": "The slab's 3 methods with dispersion span 0.27 eV, or 57% of r²SCAN+rVV10's value.", "zero_point_term_to_add_eV": {"r²SCAN+rVV10": -0.02}}, {"quantity": "saddle's energy from the gas", "definition": "The energy of the saddle less that of the reactants apart. It's negative where the saddle lies below the gas's level.", "eV": {"r²SCAN+rVV10": -0.19, "HSE06-D3(BJ)": 0.0, "rev-vdW-DF2": -0.16, "RPBE": 0.49}, "agreement": "The slab's 3 methods with dispersion span 0.19 eV, or 100% of r²SCAN+rVV10's value. RPBE, without dispersion, has the opposite sign to r²SCAN+rVV10.", "zero_point_term_to_add_eV": {"r²SCAN+rVV10": 0.0}}, {"quantity": "reverse barrier", "definition": "The energy of the saddle less that of the path's end.", "eV": {"r²SCAN+rVV10": 0.39, "HSE06-D3(BJ)": 0.54, "rev-vdW-DF2": 0.34, "RPBE": 0.39}, "agreement": "The slab's 3 methods with dispersion span 0.20 eV, or 51% of r²SCAN+rVV10's value.", "zero_point_term_to_add_eV": {"r²SCAN+rVV10": -0.01}}, {"quantity": "adsorption energy", "definition": "The energy of the path's start less that of the reactants apart. It's negative where the gas binds, before it reacts. Only places near the reacting sites were searched.", "eV": {"r²SCAN+rVV10": -0.66, "HSE06-D3(BJ)": -0.63, "rev-vdW-DF2": -0.52, "RPBE": -0.04}, "agreement": "The slab's 3 methods with dispersion agree on the sign, and span 0.14 eV, or 21% of r²SCAN+rVV10's value. RPBE, without dispersion, has the same sign as r²SCAN+rVV10.", "zero_point_term_to_add_eV": {"r²SCAN+rVV10": 0.01}}, {"quantity": "reaction energy", "definition": "The energy of the path's end less that of the reactants apart. It's negative where the step releases energy. The product is the minimum in which this path ends, and may not be the lowest.", "eV": {"r²SCAN+rVV10": -0.57, "HSE06-D3(BJ)": -0.53, "rev-vdW-DF2": -0.5, "RPBE": 0.1}, "agreement": "The slab's 3 methods with dispersion agree on the sign, and span 0.07 eV, or 12% of r²SCAN+rVV10's value. RPBE, without dispersion, has the opposite sign to r²SCAN+rVV10.", "zero_point_term_to_add_eV": {"r²SCAN+rVV10": 0.01}}, {"quantity": "reaction energy to the lowest product found", "definition": "The energy of the same bond's splitting, to the lowest product of a separate search over sites and conformers, which a learned potential proposed and DFT relaxed. No path to that product was calculated. This case's series take this value. In it Xe61 is bonded to F63 and S58; F62 is bonded to Zn53.", "eV": {"r²SCAN+rVV10": -0.95, "HSE06-D3(BJ)": -0.79, "rev-vdW-DF2": -0.81, "RPBE": 0.03}, "agreement": "The slab's 3 methods with dispersion agree on the sign, and span 0.16 eV, or 17% of r²SCAN+rVV10's value."}], "rate_constants": {"about": "log₁₀ of rates in s⁻¹ over one saddle at one site, by harmonic transition-state theory. Each takes its method's energies, and r²SCAN+rVV10's quantum vibrations of the atoms that the zero-point terms cover, with those under 50 cm⁻¹ raised to that. The spread is that of the methods with dispersion. It isn't the whole error, since tunnelling, other paths, anharmonic motion and the other atoms' entropy are left out. None is given where a barrier is too low for the theory, or from a molecule that the method binds by under 3kT. They haven't been checked against measurements, and aren't rates of growth or etching.", "tables": [{"of": "From the gas over the saddle. It's for a free site and an ideal gas at 1 Torr, and holds while adsorbed molecules mostly desorb again. None is given where they would mostly fill the site.", "rates": [{"celsius": 25, "log10_per_second": {"r²SCAN+rVV10": null, "HSE06-D3(BJ)": 1.3, "rev-vdW-DF2": 4.1, "RPBE": -6.9}}, {"celsius": 250, "log10_per_second": {"r²SCAN+rVV10": 3.5, "HSE06-D3(BJ)": 1.6, "rev-vdW-DF2": 3.2, "RPBE": -3.0}, "spread_in_decades": 1.9}, {"celsius": 600, "log10_per_second": {"r²SCAN+rVV10": 3.1, "HSE06-D3(BJ)": 2.0, "rev-vdW-DF2": 2.9, "RPBE": -0.8}, "spread_in_decades": 1.1}]}, {"of": "From the path's start over the saddle. The molecule can desorb instead, so this doesn't rank gases by how readily they react.", "rates": [{"celsius": 25, "log10_per_second": {"r²SCAN+rVV10": 4.5, "HSE06-D3(BJ)": 1.8, "rev-vdW-DF2": 6.5, "RPBE": null}, "spread_in_decades": 4.7}, {"celsius": 250, "log10_per_second": {"r²SCAN+rVV10": 7.9, "HSE06-D3(BJ)": 6.4, "rev-vdW-DF2": 9.0, "RPBE": null}, "spread_in_decades": 2.6}, {"celsius": 600, "log10_per_second": {"r²SCAN+rVV10": 9.7, "HSE06-D3(BJ)": 8.8, "rev-vdW-DF2": 10.4, "RPBE": null}, "spread_in_decades": 1.6}]}, {"of": "Backwards from the path's end over the saddle.", "rates": [{"celsius": 25, "log10_per_second": {"r²SCAN+rVV10": 6.1, "HSE06-D3(BJ)": 3.5, "rev-vdW-DF2": 6.9, "RPBE": 6.0}, "spread_in_decades": 3.4}, {"celsius": 250, "log10_per_second": {"r²SCAN+rVV10": 8.8, "HSE06-D3(BJ)": 7.4, "rev-vdW-DF2": 9.3, "RPBE": 8.8}, "spread_in_decades": 1.9}, {"celsius": 600, "log10_per_second": {"r²SCAN+rVV10": 10.3, "HSE06-D3(BJ)": 9.4, "rev-vdW-DF2": 10.6, "RPBE": 10.3}, "spread_in_decades": 1.2}]}]}, "notes": ["In the potential, 10 of the 18 paths that were found reached the product with no saddle."], "states": {"about": "All of these are r²SCAN+rVV10's, unless a key names another method. An atom's number is its place in the cell, and a bonded neighbour is any atom within about 1.3 times the sum of the covalent radii, which at a saddle can be a mere contact. Energies count from the surface before the step, with any arriving gas far away. An imaginary wavenumber is from DFT's curvature along a direction that the optimiser's model gave, so its size is a lower limit. A slab's gap and edges are those of the whole thin slab at its k-points, surface states and underside included, so they aren't the material's own. Those points omit Γ, so they can overstate even the slab's gap, and serve only to compare states. Where a molecule has no bound empty level, its LUMO is a state of its box. The dipole is the whole cell's, and is positive where its positive end is on top.", "in_order": [{"state": "the surface before the step", "is": "a minimum", "bonded_neighbours_Å": {"Zn49": "S56 2.25, S60 2.25, S43 2.27"}, "bader_charges_e": {"Zn49": 0.93}, "gap_eV": {"r²SCAN+rVV10": 3.61, "HSE06-D3(BJ)": 4.31}, "band_edges_from_the_vacuum_eV": {"r²SCAN+rVV10": {"highest_filled": -6.5, "lowest_empty": -2.9}, "HSE06-D3(BJ)": {"highest_filled": -6.94, "lowest_empty": -2.63}}, "dipole_e_Å": 0.0}, {"state": "the arriving gas", "is": "a molecule of XeF₂", "lengths_Å": {"F62–Xe61": 1.99}, "bonded_neighbours_Å": {"Xe61": "F62 1.99, F63 1.99", "F62": "Xe61 1.99"}, "bader_charges_e": {"Xe61": 1.21, "F62": -0.6}, "homo_lumo_gap_eV": {"r²SCAN+rVV10": 4.71, "HSE06-D3(BJ)": 6.02}}, {"state": "the path's start", "is": "a minimum", "energy_eV": -0.66, "lengths_Å": {"F62–Xe61": 2.06, "Zn49–F62": 2.12}, "bonded_neighbours_Å": {"Zn49": "F62 2.12, S56 2.27, S60 2.28, S43 2.30", "Xe61": "F63 1.97, F62 2.06", "F62": "Xe61 2.06, Zn49 2.12"}, "bader_charges_e": {"Zn49": 1.02, "Xe61": 1.21, "F62": -0.65, "sum over the atoms from the gas": -0.01}, "gap_eV": {"r²SCAN+rVV10": 1.43, "HSE06-D3(BJ)": 2.24}, "dipole_e_Å": 0.24}, {"state": "the saddle", "is": "a saddle", "energy_eV": -0.19, "lengths_Å": {"F62–Xe61": 2.42, "Zn49–F62": 1.95}, "imaginary_wavenumber_per_cm": 114, "bonded_neighbours_Å": {"Zn49": "F62 1.95, S60 2.31, S56 2.31, S43 2.34", "Xe61": "F63 2.03, F62 2.42", "F62": "Zn49 1.95, Xe61 2.42"}, "bader_charges_e": {"Zn49": 1.08, "Xe61": 0.95, "F62": -0.71, "sum over the atoms from the gas": -0.3}, "gap_eV": {"r²SCAN+rVV10": 0.8, "HSE06-D3(BJ)": 1.37}, "dipole_e_Å": -0.06}, {"state": "the path's end", "is": "a minimum", "energy_eV": -0.57, "lengths_Å": {"F62–Xe61": 2.9, "Zn49–F62": 1.84}, "bonded_neighbours_Å": {"Zn49": "F62 1.84, S56 2.31, S60 2.33, S43 2.41", "Xe61": "F63 2.03, S59 2.59", "F62": "Zn49 1.84"}, "bader_charges_e": {"Zn49": 1.11, "Xe61": 0.91, "F62": -0.79, "sum over the atoms from the gas": -0.45}, "gap_eV": {"r²SCAN+rVV10": 1.68, "HSE06-D3(BJ)": 2.45}, "dipole_e_Å": -0.32, "other_bonds_since_the_reactants": "S59–Xe61 formed"}]}, "structures": {"about": "Positions in Å of the reacting groups and the atoms that hold them, with the vacuum along +z. The minima and saddles are r²SCAN+rVV10's. The slab is periodic in its plane, so two bonded atoms may be printed a cell apart.", "the path's start": "S43 3.80 12.08 11.81; Zn49 3.80 10.49 13.47; S56 5.69 9.30 13.87; S59 1.90 14.69 13.85; S60 1.89 9.31 13.86; Xe61 2.35 12.06 16.60; F62 3.75 11.85 15.10; F63 1.05 12.27 18.07", "the saddle": "S43 3.82 12.07 11.76; Zn49 3.71 10.70 13.65; S56 5.61 9.40 13.90; S59 1.93 14.72 13.73; S60 1.88 9.31 13.87; Xe61 1.28 12.80 15.93; F62 3.35 12.24 14.79; F63 -0.06 12.33 17.37", "the path's end": "S43 3.82 12.04 11.81; Zn49 3.80 10.67 13.79; S56 5.66 9.30 13.89; S59 1.88 14.85 13.65; S60 1.92 9.30 13.89; Xe61 1.35 13.54 15.82; F62 3.71 12.12 14.92; F63 0.79 12.58 17.52"}, "run_times": ["search for the step's paths with the learned potential PET-MAD and D3(BJ) (63 atoms): 331 s on 16 vCPUs (Intel Xeon).", "starts for a second search with the learned potential PET-MAD and D3(BJ) (63 atoms): 141 s on 8 vCPUs (Intel Xeon).", "searches for saddles and their ends with a learned potential, and not DFT (63 atoms): 82 s on one shared H100.", "single points on a second search's paths with the learned potential PET-MAD and D3(BJ) (63 atoms): 60 s on 4 vCPUs (Intel Xeon).", "r²SCAN+rVV10 relaxation, with the learned potential PET-MAD choosing the steps, 8 runs (60 to 63 atoms): 49 to 587 s each on 16 vCPUs (AMD EPYC, AMD EPYC 9755, Intel Xeon 6975P-C).", "r²SCAN+rVV10 single point, with a search for lower electronic states, 11 runs (60 to 63 atoms): 104 to 721 s each on 16 vCPUs (AMD EPYC, AMD EPYC 9755, Intel Xeon).", "r²SCAN+rVV10 relaxation of a molecule in the DFT code, with the learned potential PET-MAD choosing the steps (3 atoms): 23 s on 8 vCPUs (AMD EPYC).", "r²SCAN+rVV10 single point of a molecule in the DFT code, with a search for lower electronic states (3 atoms): 21 s on 8 vCPUs (AMD EPYC).", "r²SCAN+rVV10 search for saddles and their ends in the DFT code, with the learned potential PET-MAD choosing the steps (63 atoms): 3,595 s on 16 vCPUs (AMD EPYC).", "rev-vdW-DF2 single point, with a search for lower electronic states, 2 runs (60 to 63 atoms): 92 to 153 s each on 16 vCPUs (Intel Xeon, Intel Xeon 6975P-C).", "RPBE single point, with a search for lower electronic states, 2 runs (60 to 63 atoms): 84 to 187 s each on 16 vCPUs (Intel Xeon, Intel Xeon Platinum 8488C).", "HSE06-D3(BJ) single point, with a search for lower electronic states, 2 runs (60 to 63 atoms): 16 to 28 s each on one H100.", "rev-vdW-DF2 single point of a molecule in the DFT code, with a search for lower electronic states (3 atoms): 26 s on 8 vCPUs (Intel Xeon).", "RPBE single point of a molecule in the DFT code, with a search for lower electronic states (3 atoms): 15 s on 8 vCPUs (Intel Xeon).", "HSE06-D3(BJ) single point of a molecule in the DFT code, with a search for lower electronic states (3 atoms): 72 s on 8 vCPUs (Intel Xeon).", "rev-vdW-DF2 single points on 3 structures in the DFT code, with a search for lower electronic states (63 atoms): 204 s on 16 vCPUs (AMD EPYC).", "RPBE single points on 3 structures in the DFT code, with a search for lower electronic states (63 atoms): 215 s on 16 vCPUs (AMD EPYC).", "HSE06-D3(BJ) single points on 3 structures in the DFT code, with a search for lower electronic states (63 atoms): 63 s on one H100.", "r²SCAN+rVV10 force constants by finite differences in the DFT code, 4 runs (60 to 63 atoms): 406 to 1,757 s each on 16 vCPUs (AMD EPYC, Intel Xeon).", "r²SCAN+rVV10 force constants by finite differences in the DFT code (3 atoms): 111 s on 8 vCPUs (Intel Xeon)."]}